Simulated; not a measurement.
{"formula": "BaTh2P3", "space_group": "P6_3/mmc", "property": "relaxed structure and formation energy", "method": {"name": "r²SCAN+rVV10", "program": "our DFT code"}, "notes": ["A learned potential took the relaxation's first steps, and DFT finished it. No distortion of lower symmetry was looked for, except any that an order of spins or orbitals brings, so the crystal may be unstable against one.", "The values with spin–orbit coupling rest on a further run, with no atom moved. All the others leave it out. In our tests on ThN and ThTe, the coupling raised the formation energy by 0.01 eV per atom in our DFT code, but by 0.06 and 0.03 in VASP.", "The hull is built from a list of measured and predicted phases of these elements, in the same method. Most of those were relaxed by a learned potential and then loosely by DFT, which in a few left the potential's cell as it was.", "In our tests the cohesive energies of Th to Cm missed by up to 1 eV per atom.", "The states at the Fermi level are averaged over about 0.1 eV.", "A label such as P1 counts that element's sites, in the structure's order.", "The formation energy is relative to bcc Ba, fcc Th and black P (measured enthalpies usually start from red P or else from white P, which lies higher).", "Our list of phases has no other structure of this formula, so none was compared.", "Thorium has no stable isotope, so this crystal is radioactive."], "structure": {"cell": {"a": 4.225, "c": 21.619}, "sites": [["Ba", "2b", 0, 0, 0.25], ["Th", "4f", "1/3", "2/3", 0.0789], ["P", "2a", 0, 0, 0], ["P", "4f", "1/3", "2/3", 0.651]], "relaxed_in": "r²SCAN+rVV10", "before_relaxation": {"source": "a calculated one from the Alexandria database", "space_group": "P6_3/mmc", "cell": {"a": 4.239, "c": 21.637}, "sites": [["Ba", "2b", 0, 0, 0.25], ["Th", "4f", "1/3", "2/3", 0.0783], ["P", "2a", 0, 0, 0], ["P", "4f", "1/3", "2/3", 0.6504]]}}, "values": {"formation_energy_eV_per_atom": -1.631, "energy_above_hull_meV_per_atom": 4, "cohesive_energy_eV_per_atom": 5.89, "band_gap_eV": 0.0, "states_at_fermi_level_per_eV_per_atom": 0.32, "unenhanced_sommerfeld_coefficient_mJ_per_K2_per_mol_of_atoms": 0.75, "density_g_per_cm3": 6.9, "volume_Å3_per_atom": 27.85, "magnetic_order": "none", "formation_energy_with_spin_orbit_eV_per_atom": -1.632, "band_gap_with_spin_orbit_eV": 0.0, "states_at_fermi_level_with_spin_orbit_per_eV_per_atom": 0.32, "dimensions_of_bonding": 3, "is_polar": false, "nearest_neighbours_Å": {"Th–P": 2.89, "Ba–P": 3.25}, "neighbours": {"Ba": "6 P at 3.25 Å [BaP₆ trigonal prism]", "Th": "6 P (3 at 2.89 and 3 at 2.98 Å) [ThP₆ octahedron]", "P1": "6 Th at 2.98 Å", "P2": "3 Th at 2.89 Å and 3 Ba at 3.25 Å"}, "lowest_mixture_of_other_formulas": [{"formula": "BaThP2", "space_group": "R-3m", "share_of_atoms": 0.667, "formation_energy_eV_per_atom": -1.583, "structure_is_from": "Alexandria"}, {"formula": "ThP", "space_group": "Fm-3m", "share_of_atoms": 0.333, "formation_energy_eV_per_atom": -1.739, "structure_is_from": "the Materials Project"}], "energy_above_that_mixture_meV_per_atom": 4}, "notes_on_the_results": {"notes": ["Through its 6 P, Ba shares edges with 6 Ba and 6 Th, and corners with 6 Th. Through its 6 P, Th shares edges with 3 Ba and 9 Th, and corners with 3 Ba and 3 Th (Th–P–Th 180°).", "The relaxed crystal is itself among the listed phases, one from Alexandria.", "No lower state came from starting with parallel spins."], "on_the_method": {"known_error": "On compounds with a large volume per atom in our tests, it missed measured formation enthalpies by 0.06 eV per atom and volumes by 1.7% on average. Its competing phases and elements may have used any of our builds. Put on one zero, their energies agreed within 0.13 meV per atom in nine of ten, but about one magnetic run in fifty ended in another state."}}, "run_times": {"relaxation_and_ground_state": ["The learned potential PET-MAD, first guess at the structure, which DFT may not use (12 atoms): 18 s on 4 vCPUs (Intel Xeon).", "Our DFT code, r²SCAN+rVV10 single point, 2 runs (12 atoms): 14 s (162 k-points, light settings) and 27 s (72 k-points, spin-polarised) on 4 vCPUs (Intel Xeon).", "Our DFT code, r²SCAN+rVV10 single point, 3 runs (12 atoms): from 4 s (432 k-points) to 13 s (162 k-points, spin-polarised, light settings) on 16 vCPUs, summing to 27 s.", "Our DFT code, r²SCAN+rVV10 relaxation (12 atoms, 162 k-points, 4 steps): 10 s on 16 vCPUs (Intel Xeon).", "Our DFT code, r²SCAN+rVV10 single point with band energies (12 atoms, 162 k-points, bands at 78 k-points): 6 s on 16 vCPUs (AMD EPYC).", "Our DFT code, r²SCAN+rVV10 single point with density of states (12 atoms, 98 k-points, 784-point k-mesh for the density of states): 7 s on 16 vCPUs (Intel Xeon).", "Our DFT code, r²SCAN+rVV10+SOC single point with density of states (12 atoms, 98 k-points, 784-point k-mesh for the density of states): 56 s on 16 vCPUs (Intel Xeon).", "Together these used 32 vCPU-minutes."]}}